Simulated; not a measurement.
{"formula": "CuSbTe2", "space_group": "Pna2_1", "property": "orbital make-up of the electronic states", "method": {"name": "r²SCAN+rVV10, with Löwdin's projections of the states", "program": "our DFT code", "known_error": "In our tests on 61 crystals, our DFT code and VASP agreed within 0.05 eV on a centre and 1 point on a share nine times in ten, but another choice of orbitals often changes a share by 10 to 60% of itself, and typically moves a centre by 0.1 eV, or by 0.3 for an early metal's d and 0.7 for a metal's p."}, "notes": ["Our DFT code projects the states on free atoms' orbitals, made orthogonal by Löwdin's method, and our own script averages over energy, so counts and shares are approximate.", "A shell's centre is the mean energy of the middle 80% of its filled states, over all its element's atoms, and its marks are the means around their 10% and 90% points. Its count includes its share of the bonds, so a formally empty shell has one too.", "Energies are from the valence-band top, and states are counted down to −12 eV, or −17 for Sb 5s, Sb 5p, Te 5s and Te 5p. A shell may have gaps between its marks, so its centre is a mean and needn't be a level. Weight in a distant band can pull a mark far out, and the centre too.", "The shares of the highest filled and the lowest empty state are means over any states that are degenerate with them. Those within 0.3 eV can differ, since a flatter band nearby can outweigh that state.", "The rest of the states lies in shells that aren't named, such as most elements' outer s, or in no orbital, as between the atoms. Most metals' empty p shells aren't projected on, so their neighbours' counts and shares take in part of that weight.", "These states are calculated without spin–orbit coupling, which would split Sb 5p and Te 5p.", "The remaining notes are on the crystal's structure and ground state.", "r²SCAN+rVV10 puts Cu's and Ag's filled d levels too high, so such a compound's gap is typically 0.6 to 1.1 eV too narrow, and can close.", "With spin–orbit coupling a gap in r²SCAN+rVV10 is usually too narrow, so it needn't be nearer the real one than the gap without."], "caution": "The crystal's structure or ground state is in some doubt; see the notes after the results.", "values": {"filled_shells": {"Cu 3d": {"electrons_per_atom": 9.8, "centre_eV": -2.6, "lower_mark_eV": -3.7, "upper_mark_eV": -1.4}, "Sb 5s": {"electrons_per_atom": 1.9, "centre_eV": -9.37, "lower_mark_eV": -12.7, "upper_mark_eV": -3.1}, "Sb 5p": {"electrons_per_atom": 2.8, "centre_eV": -3.78, "lower_mark_eV": null, "upper_mark_eV": -1.3}, "Te 5s": {"electrons_per_atom": 1.8, "centre_eV": -11.71, "lower_mark_eV": -12.9, "upper_mark_eV": -7.0}, "Te 5p": {"electrons_per_atom": 4.4, "centre_eV": -3.26, "lower_mark_eV": -5.9, "upper_mark_eV": -0.8}}, "shares_within_0.3_eV_of_the_valence_band_top_percent": {"Te 5p": 66, "Cu 3d": 17, "Sb 5p": 7, "Sb 5s": 6, "Te 5s": 1, "the rest": 3}, "shares_within_0.3_eV_of_the_conduction_band_bottom_percent": {"Sb 5p": 50, "Te 5p": 30, "Te 5s": 6, "Cu 3d": 4, "Sb 5s": 2, "the rest": 8}, "shares_of_the_highest_filled_state_percent": {"Te 5p": 74, "Sb 5s": 14, "Cu 3d": 7, "Sb 5p": 2, "Te 5s": 1, "the rest": 2}, "shares_of_the_lowest_empty_state_percent": {"Sb 5p": 53, "Te 5p": 26, "Te 5s": 9, "Cu 3d": 4, "Sb 5s": 1, "the rest": 8}}, "structure": {"cell": {"a": 8.459, "b": 8.321, "c": 6.763}, "sites": [["Cu", "4a", 0.0635, 0.1297, 0], ["Sb", "4a", 0.1433, 0.5702, 0.0109], ["Te", "4a", 0.0236, 0.1492, 0.6274], ["Te", "4a", 0.1453, 0.6617, 0.6047]], "relaxed_in": "r²SCAN+rVV10", "starting_structure": "a calculated one from the Alexandria database"}, "ground_state": {"method": "r²SCAN+rVV10", "program": "our DFT code", "energy_above_hull_meV_per_atom": 101, "magnetic_order": "none"}, "notes_on_the_results": {"notes": ["Part of Sb 5p lies far down, among the s bands, which pull its lower mark down to −8.7 eV, so that isn't given as a value.", "The remaining notes are on the crystal's structure and ground state.", "Another structure of this formula, one built by analogy with a form of CuSbSe₂, in space group Pnma, lies 79 meV per atom below the crystal.", "The ground state's band edges weren't searched for again with spin–orbit coupling, so its gap with that may be too wide."]}, "run_times": {"this_property": ["Our DFT code, r²SCAN+rVV10 single point with density of states (16 atoms, 80 k-points, 392-point k-mesh for the density of states): 96 s on 16 vCPUs (Intel Xeon)."]}}